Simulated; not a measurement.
{"material": "amorphous Hf₄₈Nb₂₂La₂₀Ba₁₀ oxide", "nominal_atomic_percent": {"Ba": 3.44, "Hf": 16.49, "La": 6.87, "Nb": 7.56, "O": 65.64}, "how_its_cells_were_made": "The learned potential PET-MAD-S 1.6 cooled 6 melts of about 98 atoms (starting temperature 4300 to 4500 K) at 95 to 99 K/ps, with its pressure corrected to DFT's, to 45% of their starting temperature, and then to 300 K in a few ps. VASP, in r²SCAN+rVV10 without spin, then relaxed each glass's atoms and volume at 0 K. Springs kept the hot anions from pairing. So fast a quench leaves more disorder than a real glass has, and the composition may really crystallise or unmix.", "cell": "Number 4 of 6. One cell's values scatter about the glass's.", "atoms_in_the_cell": {"Ba": 4, "Hf": 16, "La": 7, "Nb": 7, "O": 64}, "structure": {"method": "A learned potential's quench, last relaxed in r²SCAN+rVV10 by our DFT code.", "cubic_cell_side_angstrom": 11.32, "positions_angstrom": {"Ba": [[5.39, 10.47, 9.13], [4.14, 3.35, 10.26], [4.9, 3.38, 6.46], [2.0, 0.09, 3.84]], "Hf": [[7.56, 2.84, 0.24], [0.12, 7.92, 5.04], [4.64, 2.55, 2.99], [3.53, 11.11, 0.58], [10.23, 4.96, 2.16], [3.88, 6.07, 4.36], [7.93, 8.83, 4.88], [10.61, 9.8, 2.32], [1.01, 9.68, 10.44], [10.13, 3.72, 8.08], [0.53, 6.77, 8.92], [3.5, 7.49, 9.95], [8.32, 7.58, 1.92], [2.2, 10.31, 7.17], [2.74, 6.86, 6.86], [5.83, 11.12, 5.68]], "La": [[8.07, 1.91, 3.9], [11.14, 1.7, 0.46], [9.16, 9.39, 8.0], [0.84, 4.29, 4.94], [8.23, 5.95, 10.22], [1.9, 7.44, 1.8], [5.6, 5.55, 1.6]], "Nb": [[8.48, 5.13, 4.99], [7.74, 1.78, 8.44], [1.98, 3.91, 1.85], [5.02, 9.21, 2.59], [1.32, 1.8, 8.02], [6.34, 6.98, 7.36], [8.65, 10.64, 11.04]], "O": [[9.65, 8.54, 5.96], [2.59, 8.54, 8.08], [1.5, 7.57, 10.54], [8.95, 2.36, 7.09], [3.98, 3.76, 1.47], [7.31, 3.8, 5.27], [3.19, 9.44, 10.58], [0.46, 3.25, 6.98], [9.31, 3.63, 0.9], [0.26, 8.96, 0.85], [7.46, 6.81, 5.55], [5.17, 7.68, 8.76], [5.5, 10.09, 1.03], [10.74, 0.39, 2.56], [0.3, 3.28, 2.59], [9.67, 4.98, 6.43], [5.03, 4.53, 3.89], [1.38, 11.18, 8.81], [6.26, 5.25, 7.84], [0.65, 6.77, 6.88], [2.54, 6.01, 8.75], [8.59, 0.27, 8.99], [6.84, 8.44, 3.18], [2.44, 5.45, 3.1], [1.79, 2.92, 0.28], [10.44, 10.76, 10.62], [2.91, 5.0, 5.92], [4.46, 7.33, 2.86], [3.18, 9.5, 2.12], [4.14, 0.85, 10.45], [11.02, 6.14, 3.91], [4.7, 6.97, 6.1], [8.83, 9.51, 1.22], [7.0, 7.13, 0.57], [10.46, 5.43, 9.2], [11.21, 2.33, 9.26], [0.91, 9.58, 5.96], [2.66, 2.85, 3.59], [0.77, 5.33, 1.22], [5.64, 1.58, 4.58], [7.73, 10.93, 4.72], [4.91, 10.22, 4.14], [8.29, 5.84, 3.04], [6.78, 9.34, 6.57], [2.93, 2.56, 8.21], [0.73, 9.0, 3.42], [6.62, 2.72, 2.07], [6.57, 4.51, 11.1], [6.37, 1.12, 7.26], [4.09, 10.78, 6.7], [1.53, 11.28, 0.39], [2.25, 7.38, 4.94], [8.44, 0.99, 0.56], [11.04, 8.6, 9.05], [3.86, 6.48, 0.24], [8.56, 3.4, 9.44], [9.54, 3.81, 3.92], [9.65, 6.5, 0.87], [7.97, 7.35, 8.29], [1.58, 0.88, 6.39], [7.68, 9.48, 10.0], [6.57, 1.93, 9.98], [3.92, 0.91, 2.19], [9.48, 8.53, 3.49]]}}, "density": {"method": "The volume that VASP's r²SCAN+rVV10 gave after the learned potential's quench.", "known_error": "It was 4% from the measured density (root mean square) in 45 oxide glasses and dense films.", "g_per_cm3": 6.93}, "thermal_conductivity": {"method": "Calculated by the harmonic theory of Allen and Feldman, in r²SCAN+rVV10 without spin, by our plane-wave PAW DFT code. That relaxed the cell's atoms again at its volume, to 0.003 eV/Å, and found its force constants by perturbation theory, at 500 eV and Γ. They were interpolated to 4×4×4 wavevectors, with the long-ranged forces of the Born charges. A mode's diffusivity sums its couplings to the others by the heat flux, and we gave that sum's delta function a Gaussian's standard deviation of 0.99 meV, which is four spacings of the lower half of the modes. The modes have Bose–Einstein statistics, and the structure is frozen at every temperature. Anharmonicity, the long free paths of sound waves, any electrons' heat and a film's interfaces are left out.", "known_error": "It usually reads low, and it failed its check on films. For about 55 bulk oxide glasses at room temperature, it gave a median 0.8 of the measured value, and 0.65 to 1.1 for eight in ten. About a quarter of those were measured as diffusivities, which we multiplied by our own heat capacities. For 19 oxide and nitride films the median was 0.8 too, but that range was 0.5 to 1.6, and it predicted the changes between one laboratory's films no better than assuming none. In–Zn and In–Ga–Zn oxides read 0.45 to 0.75, and no oxide of Hf or Zr could be checked. Other temperatures are nearly unchecked, and the cold values can be much lower still, as Si₃N₄'s was at 100 K.", "at_300_k_w_per_m_k": 0.692, "along_x_y_and_z_at_300_k_w_per_m_k": [0.679, 0.7, 0.697], "by_temperature_w_per_m_k": {"100 K": 0.377, "150 K": 0.498, "200 K": 0.586, "250 K": 0.648, "300 K": 0.692, "400 K": 0.747, "500 K": 0.777, "600 K": 0.795}}, "dielectric_response": {"method": "Perturbation theory in r²SCAN+rVV10 by our DFT code, on a shifted 2×2×2 mesh, with the ions' part from the harmonic modes at Γ. One soft mode can dominate that part in a cell.", "known_error": "These weren't themselves checked against measurements. In 356 oxide cells both constants were a median 2% above those of a method in VASP, whose static constant erred by about 25% against measured oxides. That one was 1.6 to 1.8 times too high for five of nine films with much La or Zr, and only 0.4 to 0.6 of the four highest measured constants, those of Nb₂O₅, SrTa₂O₆, LaLuO₃ and a bismuth borate.", "electronic_dielectric_constant": 4.08, "static_dielectric_constant": 20.3, "mean_born_charges_e": {"Ba": 2.87, "Hf": 4.92, "La": 4.24, "Nb": 5.32, "O": -2.46}}, "run_times": ["r²SCAN+rVV10 relaxation, perturbation theory with a field and Allen–Feldman sums in our DFT code (98 atoms): 787 s on 16 vCPUs (AMD EPYC)."]}